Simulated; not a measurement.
{"formula": "La3Cu3Sb4", "space_group": "I-43d", "property": "piezoelectric response", "method": {"name": "r²SCAN, from the Berry phases and stresses of strained cells, the Born charges and the vibrations at Γ, at 0 K", "program": "dft", "known_error": "In our tests of r²SCAN on three crystals like wurtzite, d₃₃ was 2 to 20% from the measured one, and a soft crystal's coefficients, or those whose electrons' and atoms' parts largely cancel, can be much further off."}, "notes": ["The coefficients are the independent ones of one domain, in Voigt's notation, with x along a and y in the plane of a and b. e is for a held strain, and d for a free crystal.", "The values leave out spin–orbit coupling."], "caution": "The crystal's structure or ground state is in some doubt; see the notes after the results.", "values": {"largest_longitudinal_e_C_per_m2": 0.48, "largest_longitudinal_d_pC_per_N": 4.9, "largest_shear_d_pC_per_N": 8.6, "size_of_hydrostatic_d_pC_per_N": 0.0, "largest_longitudinal_g_mV_m_per_N": 20.0, "largest_thickness_coupling_k2_percent": 0.7, "largest_shear_thickness_coupling_k2_percent": 1.4, "largest_clamped_film_e31f_C_per_m2": 0.44, "largest_harvesting_figure_GPa": 0.8, "e_C_per_m2": {"e14": -0.41}, "d_pC_per_N": {"d14": -8.6}, "elastic_constants_GPa": {"C11": 141, "C12": 40.4, "C44": 48.3}}, "structure": {"cell": {"a": 9.888}, "sites": [["La", "12a", 0.375, 0, 0.25], ["Cu", "12b", 0.875, 0, 0.25], ["Sb", "16c", 0.0779, 0.0779, 0.0779]], "relaxed_in": "r²SCAN", "starting_structure": "a calculated one from the Materials Project"}, "ground_state": {"method": "r²SCAN", "program": "dft", "energy_above_hull_meV_per_atom": 0, "magnetic_order": "none"}, "notes_on_the_results": {"notes": ["The longitudinal e is largest in size along [111], at −0.48 C/m². Of that, −0.04 comes from the electrons with the atoms held, and −0.44 from the atoms' shifts, to which the vibration at 133 cm⁻¹ (58% La, 30% Sb and 12% Cu, by kinetic energy) gives −0.38.", "A plate's most nearly longitudinal thickness vibration has a coupling k² of up to 0.7%, with the plate's normal along [111]. Along it, the static permittivity with the cell held is 27.5, and the stiffness against stretching is 138 GPa. A shear thickness vibration's k² is up to 1.4%, with the normal along [110]. Its motion is along (x, y, z) = (0.00, 0.00, 1.00), with an e of 0.41 C/m² in size and a stiffness at zero field of 48.3 GPa. The static permittivity along that normal is 27.5.", "In a film that its substrate holds in the plane, the transverse coefficient e₃₁,f, which is the charge on its faces for a stretch in the plane, is up to 0.44 C/m² in size, with the film's normal along (x, y, z) = (0.38, 0.38, 0.84). With that normal, e₃₁,f is +0.44 C/m² for a stretch along (x, y, z) = (0.71, −0.71, 0.00), against +0.05 for one across that. Of the +0.44, +0.04 comes from the electrons with the atoms held, and +0.40 from the atoms' shifts, to which the vibration at 133 cm⁻¹ (58% La, 30% Sb and 12% Cu, by kinetic energy) gives +0.36. The harvesting figure e₃₁,f²/ε is up to 0.8 GPa, with the normal along (x, y, z) = (0.38, 0.38, 0.84), where the film's relative permittivity is 27.7.", "In size, the largest longitudinal d is 4.9 pC/N, along [111]. The largest voltage coefficient g of a plate with electrodes on its faces, which is d over the free crystal's permittivity, both along its normal, is 20.0 mV m/N, along [111]. The largest shear coefficient of any cut is 8.6 pC/N in size, with the field along [001], and the shear in the plane normal to the field. The crystal isn't polar, so an equal pressure on all sides gives no polarisation.", "The remaining notes are on the crystal's structure and ground state.", "The ground state's band edges weren't searched for again with spin–orbit coupling, so its gap with that may be too wide.", "In r²SCAN, a gap as narrow as this crystal's is often half the real one, or less."]}, "run_times": {"this_property": ["r²SCAN DFPT Γ-point phonons, permittivity and Born charges with their ground state (20 atoms, 5×5×5 k-mesh, further k-points of its own for the field's response): 5.7 min on 16 vCPUs (AMD EPYC).", "r²SCAN single point with Berry-phase polarisation, 3 runs (20 atoms, 6×6×6 k-mesh): 2.5 to 5.4 min each on 16 vCPUs (AMD EPYC), summing to 12 min.", "Together these used 4.7 vCPU-hours."]}}